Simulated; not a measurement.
{"formula": "CoPtGa2", "space_group": "P4/mmm", "property": "Bader charges", "method": {"name": "r²SCAN, with Bader's analysis of the density", "program": "our DFT code", "known_error": "In our tests on over 100 crystals, our DFT code's and VASP's mean charges of an element differed by 0.01 e in the median, and by about 0.3 e at most, in perchlorates, where our DFT code's match a calculation with all the electrons."}, "notes": ["A Bader charge is not an oxidation state: in a salt it's usually smaller, and in an alloy it also counts how the atoms share the space.", "Our own script averages the atoms' charges, and gives any maximum of the density on a bond between two like atoms of a non-metal or metalloid to those atoms.", "Electrons between the atoms, as in an electride, count as an atom's unless the density has a maximum there.", "The values leave out spin–orbit coupling.", "The remaining notes are on the crystal's structure and ground state.", "r²SCAN puts the magnetic metals Cr, Fe and Co too low in energy beside many of their compounds, so one that has been made can seem unstable, most of all where that element is among its competing phases.", "r²SCAN can give a metal moments that are too large, or that the real one lacks, and can choose the wrong order."], "values": {"mean_charges_e": {"Co": -0.24, "Pt": -0.89, "Ga": 0.57}, "mean_basin_volumes_Å3": {"Co": 12.1, "Pt": 18.6, "Ga": 11.2}}, "structure": {"cell": {"a": 2.997, "c": 5.911}, "sites": [["Co", "1a", 0, 0, 0], ["Pt", "1b", 0, 0, 0.5], ["Ga", "2h", 0.5, 0.5, 0.2255]], "relaxed_in": "r²SCAN", "starting_structure": "a calculated one from the Alexandria database"}, "ground_state": {"method": "r²SCAN", "program": "our DFT code", "energy_above_hull_meV_per_atom": 119, "magnetic_order": "ferromagnetic"}, "run_times": {"this_property": ["Our DFT code, r²SCAN single point with Bader charges (4 atoms, 3,872 k-points, spin-polarised): 62 s on 4 vCPUs (AMD EPYC)."]}}